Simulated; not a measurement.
{"material": "amorphous SiO₂", "defect": "C in place of Si", "method": "These results are calculated by density functional theory, in the hybrid HSE06 unless a key names another functional. The film is modelled by 6 periodic cells, with no surface, which were chosen from 12 for a low energy, a wide gap and few dangling bonds. First the learned potential PET-MAD-S 1.6 quenched them from the melt at about 80 K/ps, with springs to keep hot anions from pairing. r²SCAN then aged each by keeping whichever of over 100 local disturbances lowered it, and r²SCAN+rVV10 relaxed it to zero stress. Plain r²SCAN then relaxed its atoms once more. Each site is a random Si atom of a cell. The film only relaxes about the defect, and isn't melted or annealed with it, so an impurity that was there during growth may be bonded otherwise. Our plane-wave PAW DFT code relaxed each charge at fixed volume and spin, first in r²SCAN (500 eV) from distorted starts and from the neighbouring charges' structures, and then in HSE06 (450 eV) from the best of those, at the k-point (¼, ¼, ¼), with Γ too for the band edges. Spin–orbit coupling and zero-point motion are left out. Charged cells have Kumagai and Oba's correction, and vertical levels that of Gake et al., both in our own code, with the film's dielectric constants from perturbation theory in r²SCAN, at Γ in one to three of its cells.", "known_error": "In our tests, mostly on vacancies, H and main-group guests in oxides and nitrides, a site's thermodynamic level in HSE06 moved by 0.05 eV in VASP at the same structures (root mean square), by 0.2 in a cell four times as large, and by 0.2 with 60% more starts, which moved a mean of six sites by 0.1. Most hardly moved, and a few by 1 eV or more. Those starts moved HSE06's vertical levels by 0.4 eV, and formation energies in both HSE06 and r²SCAN by 0.2, apart from two sites in Si₃N₄. Where we compared them, HSE06's gaps of such cells lay from about 1.5 eV under measured ones (SiO₂ and AlN) to about 1 over (Nb₂O₅), so whether a level near an edge is in a real film's gap isn't settled.", "check_against_measurements": "In HSE06, eleven vertical levels in amorphous oxides were 0.9 eV from measured absorption, photoemission and detrapping energies (root mean square), which misses our bar of 0.6, though an absorption also has the attraction that these leave out. The error in a change was 1.2 eV, against 2.1 for predicting none. HSE06's thermodynamic levels in two silicate glasses failed against redox potentials in melts: under 80% of pairs were in order, and changes were worse than predicting none. A melt compensates each charge and these cells don't, and the errors follow the defect's charge, by about 1 eV for each unit.", "warnings": ["Some of these results are doubtful; see the notes after them."], "definitions": "A level is the Fermi level at which two relaxed charges are equal in energy, whatever barrier lies between them. A vertical level keeps the atoms of its first charge, and has no attraction between electron and hole. Each method's edges are its own highest filled and lowest empty levels of the same cell with nothing added. They can be tail states, and they and the film's own traps can lie on the miscoordinated atoms that a fast quench leaves. U is the level at which a charge gains an electron less that at which it loses one. It is given only at sites where every carrier is on or beside the defect, and the spin on the C changes in both steps with no bond between anions made or broken, so its mean needn't be the difference of the mean levels. A carrier counts as spread if under about half of it lies in a sphere of 15 atoms' volume. So small a cell can't hold a shallow, hydrogen-like state. A state with no unpaired electron is spin-restricted. Each method has its own state of each charge, which is the lowest that it found, except that one with a spread carrier has to be 0.7 eV lower to count, and one with a carrier trapped elsewhere 0.5 eV. Charges that weren't tried can be lower, as the film itself can trap further carriers. A bond is any contact within 0.45 Å of the covalent radii's sum that no third atom bridges at over 80°. Formation energies have the Fermi level at the method's own valence edge, and exchange atoms with graphite and Si. They leave out what the glass itself gained, where undoing the defect shows a gain. If the C held all the change, its formal valence would be the charge plus 4. An atom's spin or share is that in its Voronoi cell.", "charges_tried": ["+1", "0", "−1", "−2"], "site": "6 of 6", "place_angstrom": [7.85, 5.31, 2.94], "bonds_of_the_Si_that_was_there_in_r2scan": "O at 1.61, O at 1.61, O at 1.62, O at 1.63 Å", "the_host_cells_atoms_by_number_of_bonds_in_r2scan": {"O": {"2": 72}, "Si": {"4": 36}}, "structure_before_relaxing_made_from_the_r2scan_host": {"lattice_angstrom": [[11.895, -0.315, -0.535], [-0.315, 11.763, -0.245], [-0.535, -0.245, 11.568]], "positions_angstrom": {"O1": [7.01, 2.31, 7.44], "O2": [3.79, 7.68, 5.48], "O3": [6.27, 6.72, 5.61], "O4": [5.13, 6.77, 0.76], "O5": [3.93, 9.84, 2.13], "O6": [6.2, 2.15, 0.77], "O7": [4.77, 0.91, 2.58], "O8": [8.99, 0.63, 6.83], "O9": [10.83, 5.07, 5.82], "O10": [11.4, 1.51, 8.77], "O11": [4.18, 3.23, 3.4], "O12": [0.66, 2.2, 5.0], "O13": [10.05, 10.08, 6.47], "O14": [0.04, 6.63, 8.41], "O15": [2.13, 10.5, 0.28], "O16": [8.41, 5.44, 6.81], "O17": [2.08, 1.24, 6.97], "O18": [3.14, 10.77, 6.29], "O19": [2.69, 3.73, 0.5], "O20": [10.22, 3.77, 8.01], "O21": [8.09, 3.7, -0.16], "O22": [11.34, 9.87, 0.41], "O23": [8.19, 1.07, -0.55], "O24": [7.39, 6.51, 1.95], "O25": [7.14, 1.1, 5.07], "O26": [2.71, 5.65, 10.67], "O27": [1.07, 5.8, 0.58], "O28": [11.13, 7.71, 5.82], "O29": [10.66, 0.18, 4.89], "O30": [2.34, 1.82, 2.39], "O31": [4.39, 5.68, 4.0], "O32": [10.57, 6.44, 10.13], "O33": [2.72, 7.92, 7.86], "O34": [10.15, 0.17, 10.63], "O35": [3.76, 1.35, 0.21], "O36": [8.92, 3.07, 5.81], "O37": [5.31, 3.92, 5.64], "O38": [3.78, 5.61, 7.1], "O39": [8.96, 4.37, 2.26], "O40": [5.44, 11.28, 0.52], "O41": [9.53, -0.34, 1.28], "O42": [0.64, 4.11, 9.96], "O43": [2.88, 8.02, 0.55], "O44": [6.59, 4.36, 3.34], "O45": [10.07, 8.13, 8.19], "O46": [5.7, 10.63, 5.77], "O47": [10.46, 4.79, 0.2], "O48": [4.04, 7.93, 10.1], "O49": [5.84, 2.22, 9.77], "O50": [2.49, 10.02, 9.41], "O51": [0.55, 3.34, 7.46], "O52": [8.44, 6.0, 4.28], "O53": [2.68, 3.6, 5.96], "O54": [6.37, 9.0, 1.28], "O55": [4.45, 3.1, 7.88], "O56": [3.46, 1.0, 4.77], "O57": [0.42, 8.62, 10.13], "O58": [10.0, 2.28, 0.91], "O59": [5.52, 7.82, 3.32], "O60": [1.1, 1.72, 0.12], "O61": [11.25, 7.17, 1.14], "O62": [8.12, 10.59, 4.76], "O63": [6.15, 10.86, 3.13], "O64": [8.51, 7.96, 6.07], "O65": [1.36, 9.08, 2.39], "O66": [5.13, 0.51, 7.88], "O67": [4.7, 9.65, 8.07], "O68": [0.16, 11.23, 9.79], "O69": [-0.16, 0.5, 3.05], "O70": [0.94, 11.39, 4.85], "O71": [10.65, 9.41, 2.6], "O72": [1.41, 6.48, 6.14], "Si73": [6.69, 2.12, 11.11], "Si74": [2.58, 0.16, 5.86], "Si75": [11.22, 7.31, 8.96], "Si76": [-0.22, 8.99, 2.05], "Si77": [2.59, 9.38, 1.37], "Si78": [11.45, 6.03, 0.0], "Si79": [4.05, 4.07, 6.67], "Si80": [5.48, 10.26, 1.8], "Si81": [9.93, 8.48, 6.62], "Si82": [5.12, 0.99, 1.01], "Si83": [1.14, 10.05, 10.3], "Si84": [6.65, 11.24, 4.6], "Si85": [9.39, 3.79, 0.82], "Si86": [8.01, 1.81, 6.27], "Si87": [10.57, 10.74, 1.59], "Si88": [7.88, 6.53, 5.71], "Si89": [9.61, 0.86, 0.18], "Si90": [4.62, 10.83, 6.95], "Si91": [1.51, 4.69, 11.2], "Si92": [9.32, 11.23, 5.64], "Si93": [5.01, 7.03, 4.63], "Si94": [6.11, 7.49, 1.82], "Si95": [2.91, 6.91, 6.63], "Si96": [2.47, 2.16, 0.8], "Si97": [-0.25, 3.35, 8.85], "Si98": [0.13, 0.71, 4.62], "Si99": [1.46, 2.62, 6.36], "Si100": [9.59, 4.33, 6.61], "Si101": [5.17, 4.27, 4.07], "Si102": [5.61, 2.02, 8.21], "Si103": [-0.3, 0.79, 10.53], "Si104": [3.52, 8.88, 8.88], "Si105": [3.64, 1.73, 3.36], "Si106": [3.45, 6.96, 11.27], "Si107": [-0.07, 6.61, 6.78], "C108": [7.85, 5.31, 2.94]}}, "gap_in_hse06_ev": 7.48, "gap_in_r2scan_ev": 6.37, "levels": [{"charges": "+1/0", "above_valence_edge_in_hse06_ev": 1.04, "below_conduction_edge_in_hse06_ev": 6.44, "above_valence_edge_in_r2scan_ev": 0.25, "notes_on_hse06": ["Here the spin changes on the atoms beside the C, and hardly on the C itself."]}, {"charges": "0/−1", "above_valence_edge_in_hse06_ev": 6.54, "below_conduction_edge_in_hse06_ev": 0.94, "above_valence_edge_in_r2scan_ev": 5.49}, {"charges": "−1/−2", "above_valence_edge_in_hse06_ev": 7.14, "below_conduction_edge_in_hse06_ev": 0.34, "above_valence_edge_in_r2scan_ev": 6.21}], "vertical_levels": [{"from_charge": "+1", "to_charge": "0", "above_valence_edge_in_hse06_ev": 3.83, "below_conduction_edge_in_hse06_ev": 3.66}, {"from_charge": "−1", "to_charge": "0", "above_valence_edge_in_hse06_ev": 2.86, "below_conduction_edge_in_hse06_ev": 4.63}, {"from_charge": "−1", "to_charge": "−2", "above_valence_edge_in_hse06_ev": 8.94, "below_conduction_edge_in_hse06_ev": -1.46, "notes_on_hse06": ["Here it lies within the conduction band."]}, {"from_charge": "−2", "to_charge": "−1", "above_valence_edge_in_hse06_ev": 5.13, "below_conduction_edge_in_hse06_ev": 2.36}], "u_by_charge_in_hse06_ev": {"−1": 0.6}, "states_in_hse06": [{"charge": "+1", "unpaired_electrons": 1, "carriers": "on or beside the defect", "lowest_of_the_charges_tried_at_fermi_levels": "below 1.04 eV", "formation_energy_in_r2scan_ev": 6.75, "correction_included_in_hse06_ev": 0.34, "bonds_of_the_added_C": "O at 1.27, O at 1.27, O at 1.28 Å", "atoms_with_most_spin": [{"atom": "O24", "spin": 0.94, "from_the_added_atom_angstrom": 2.7, "bonds": "Si at 1.66 Å"}], "other_minima": [{"uncorrected_energy_over_this_in_hse06_ev": 0.65, "unpaired_electrons": 1}], "unpaired_electrons_tried_in_either_method": [1], "starts": {"HSE06": 3, "r²SCAN": 8}, "largest_force_ev_per_angstrom": 0.033, "relaxed_positions_of_atoms_that_moved_over_0.15_angstrom": {"O2": [3.79, 7.41, 5.23], "O6": [5.96, 2.21, 0.74], "O7": [4.6, 0.77, 2.5], "O11": [4.44, 3.08, 3.37], "O13": [9.99, 9.93, 6.42], "O16": [8.39, 5.3, 6.73], "O21": [7.94, 3.77, 0.15], "O23": [8.11, 1.17, -0.36], "O24": [7.49, 6.7, 1.71], "O28": [11.28, 7.66, 5.8], "O30": [2.31, 1.95, 2.48], "O31": [4.83, 5.57, 3.65], "O32": [10.47, 6.33, 10.1], "O33": [2.82, 7.94, 7.64], "O34": [10.03, 0.27, 10.63], "O35": [3.56, 1.36, 0.2], "O39": [8.96, 4.24, 2.59], "O44": [6.94, 3.98, 3.43], "O45": [9.95, 7.9, 8.05], "O47": [10.29, 4.94, 0.47], "O48": [3.91, 7.9, 10.02], "O49": [5.96, 2.37, 9.78], "O50": [2.32, 9.92, 9.28], "O52": [8.32, 5.6, 4.14], "O54": [6.34, 9.15, 1.2], "O57": [0.21, 8.61, 10.13], "O59": [5.64, 7.88, 3.24], "O60": [0.95, 1.74, 0.24], "O61": [11.19, 7.3, 1.08], "O64": [8.67, 7.73, 5.72], "O66": [5.25, 0.52, 7.98], "O72": [1.46, 6.34, 6.14], "Si73": [6.59, 2.2, 11.23], "Si81": [9.98, 8.33, 6.49], "Si82": [4.94, 0.98, 0.94], "Si85": [9.31, 3.82, 0.98], "Si88": [7.88, 6.36, 5.62], "Si93": [5.12, 6.95, 4.45], "Si94": [6.13, 7.64, 1.7], "Si96": [2.34, 2.2, 0.87], "Si101": [5.37, 4.14, 4.05], "C108": [8.05, 4.62, 3.39]}}, {"charge": "0", "unpaired_electrons": 0, "lowest_of_the_charges_tried_at_fermi_levels": "above 1.04 eV and below 6.54 eV", "formation_energy_in_r2scan_ev": 7.0, "bonds_of_the_added_C": "O at 1.37, O at 1.37, O at 1.39, O at 1.40 Å", "unpaired_electrons_tried_in_either_method": [0], "starts": {"HSE06": 1, "r²SCAN": 10}, "largest_force_ev_per_angstrom": 0.013, "relaxed_positions_of_atoms_that_moved_over_0.15_angstrom": {"O11": [4.51, 3.15, 3.31], "O16": [8.39, 5.35, 6.57], "O21": [7.95, 3.83, -0.05], "O24": [7.3, 6.31, 1.99], "O30": [2.44, 1.95, 2.41], "O34": [10.18, 0.39, 10.83], "O39": [8.73, 4.6, 2.41], "O41": [9.52, -0.21, 1.38], "O44": [6.73, 4.54, 3.35], "O45": [9.96, 7.97, 8.13], "O47": [10.32, 4.93, 0.38], "O50": [2.36, 10.01, 9.33], "O52": [8.29, 6.07, 4.0], "O58": [9.81, 2.46, 1.14], "O64": [8.52, 7.87, 5.91], "Si85": [9.19, 3.97, 0.99], "Si88": [7.84, 6.47, 5.52], "Si89": [9.59, 1.05, 0.33]}}, {"charge": "−1", "unpaired_electrons": 1, "carriers": "on or beside the defect", "lowest_of_the_charges_tried_at_fermi_levels": "above 6.54 eV and below 7.14 eV", "formation_energy_in_r2scan_ev": 12.5, "correction_included_in_hse06_ev": 0.37, "bonds_of_the_added_C": "O at 1.35, O at 1.35, O at 1.38 Å", "atoms_with_most_spin": [{"atom": "C108", "spin": 0.67}], "unpaired_electrons_tried_in_either_method": [1], "starts": {"HSE06": 1, "r²SCAN": 20}, "largest_force_ev_per_angstrom": 0.033, "relaxed_positions_of_atoms_that_moved_over_0.15_angstrom": {"O1": [6.92, 2.48, 7.06], "O2": [3.87, 6.94, 5.31], "O3": [6.46, 6.73, 5.37], "O4": [5.3, 6.66, 0.46], "O6": [5.87, 2.13, 0.29], "O7": [4.97, 1.23, 2.57], "O8": [8.78, 0.79, 6.52], "O9": [11.04, 5.11, 5.77], "O10": [11.14, 1.62, 9.19], "O11": [4.38, 2.71, 4.57], "O12": [0.89, 2.07, 5.1], "O13": [9.95, 10.21, 6.47], "O16": [8.58, 5.45, 6.45], "O17": [2.49, 1.18, 6.9], "O18": [3.32, 10.66, 6.3], "O21": [7.96, 3.69, 0.04], "O23": [8.17, 1.04, -0.05], "O24": [7.56, 6.58, 1.84], "O25": [7.02, 0.96, 4.81], "O27": [0.95, 5.76, 0.42], "O30": [2.61, 2.28, 2.59], "O31": [5.17, 5.04, 3.77], "O33": [2.94, 8.18, 7.56], "O34": [10.12, 0.25, 11.1], "O35": [3.53, 1.22, 0.38], "O36": [9.25, 3.02, 5.63], "O37": [5.17, 4.46, 6.2], "O38": [3.54, 5.69, 7.68], "O39": [8.85, 4.74, 2.33], "O40": [5.32, 11.25, 0.62], "O41": [9.63, -0.23, 1.75], "O42": [0.71, 4.09, 9.81], "O43": [2.99, 7.9, 0.61], "O44": [7.04, 3.32, 4.7], "O46": [5.88, 10.54, 5.9], "O48": [3.91, 7.97, 10.01], "O49": [6.53, 2.11, 9.55], "O50": [2.33, 10.02, 9.35], "O51": [0.42, 2.75, 7.58], "O52": [8.6, 6.33, 3.87], "O53": [2.58, 3.71, 6.46], "O55": [4.53, 3.11, 8.24], "O56": [3.29, 0.41, 4.42], "O57": [0.22, 8.73, 10.17], "O58": [9.88, 2.45, 1.3], "O59": [5.3, 7.43, 3.09], "O60": [1.01, 1.87, 0.49], "O62": [8.17, 10.54, 4.62], "O63": [6.0, 10.62, 3.22], "O64": [8.6, 8.01, 5.89], "O65": [1.32, 8.9, 2.36], "O67": [4.76, 9.85, 8.29], "O68": [0.12, 11.4, 10.07], "O69": [0.16, 0.32, 3.18], "O70": [0.86, 11.23, 5.24], "O71": [10.71, 9.31, 2.72], "Si74": [2.67, -0.04, 5.85], "Si79": [3.95, 4.21, 7.19], "Si85": [9.25, 3.93, 0.99], "Si86": [7.83, 2.11, 5.73], "Si87": [10.67, 10.7, 1.8], "Si88": [8.05, 6.58, 5.4], "Si89": [9.61, 0.97, 0.65], "Si90": [4.77, 10.86, 7.02], "Si92": [9.23, 11.36, 5.56], "Si93": [5.16, 6.53, 4.42], "Si94": [6.12, 7.35, 1.69], "Si96": [2.47, 2.3, 0.98], "Si98": [0.24, 0.61, 4.78], "Si99": [1.58, 2.47, 6.52], "Si100": [9.76, 4.31, 6.42], "Si101": [5.55, 3.81, 4.77], "Si102": [5.81, 2.08, 8.12], "Si103": [-0.38, 0.91, 10.9], "Si105": [3.78, 1.66, 3.55], "C108": [8.04, 5.72, 2.8]}}, {"charge": "−2", "unpaired_electrons": 0, "carriers": "on or beside the defect", "lowest_of_the_charges_tried_at_fermi_levels": "above 7.14 eV", "formation_energy_in_r2scan_ev": 18.71, "correction_included_in_hse06_ev": 1.58, "bonds_of_the_added_C": "O at 1.45, O at 1.45, O at 1.49 Å", "other_minima": [{"uncorrected_energy_over_this_in_hse06_ev": 0.1, "unpaired_electrons": 0}], "unpaired_electrons_tried_in_either_method": [0, 2], "starts": {"HSE06": 2, "r²SCAN": 27}, "largest_force_ev_per_angstrom": 0.038, "relaxed_positions_of_atoms_that_moved_over_0.15_angstrom": {"O1": [6.91, 2.45, 7.14], "O2": [3.9, 6.96, 5.28], "O3": [6.46, 6.68, 5.34], "O4": [5.34, 6.66, 0.43], "O6": [5.96, 2.18, 0.45], "O7": [4.96, 1.2, 2.63], "O8": [8.75, 0.77, 6.57], "O9": [11.07, 5.07, 5.78], "O10": [11.15, 1.64, 9.22], "O11": [4.38, 2.64, 4.66], "O12": [0.85, 2.07, 5.11], "O13": [9.95, 10.19, 6.47], "O16": [8.6, 5.46, 6.42], "O17": [2.45, 1.17, 6.91], "O18": [3.28, 10.64, 6.28], "O23": [8.19, 1.03, -0.09], "O24": [7.7, 6.76, 1.79], "O25": [7.0, 0.94, 4.86], "O27": [0.97, 5.8, 0.42], "O30": [2.63, 2.32, 2.61], "O31": [4.99, 4.98, 3.82], "O33": [2.94, 8.18, 7.53], "O34": [10.16, 0.26, 11.14], "O35": [3.59, 1.28, 0.4], "O36": [9.23, 3.0, 5.68], "O37": [5.18, 4.43, 6.25], "O38": [3.51, 5.7, 7.66], "O39": [8.76, 4.76, 2.3], "O40": [5.33, 11.28, 0.64], "O41": [9.62, -0.23, 1.75], "O42": [0.71, 4.11, 9.82], "O43": [3.03, 7.92, 0.61], "O44": [7.01, 3.29, 4.76], "O46": [5.84, 10.51, 5.89], "O48": [3.91, 7.97, 9.99], "O49": [6.37, 2.02, 9.6], "O50": [2.3, 10.0, 9.33], "O51": [0.41, 2.74, 7.6], "O52": [8.66, 6.37, 3.84], "O53": [2.55, 3.71, 6.47], "O54": [6.2, 8.93, 1.22], "O55": [4.47, 3.1, 8.25], "O56": [3.21, 0.4, 4.41], "O57": [0.2, 8.73, 10.18], "O58": [9.85, 2.46, 1.32], "O59": [5.3, 7.39, 3.02], "O60": [1.06, 1.86, 0.5], "O63": [6.01, 10.61, 3.22], "O64": [8.55, 8.0, 5.92], "O65": [1.32, 8.91, 2.34], "O67": [4.74, 9.86, 8.28], "O68": [0.12, 11.4, 10.07], "O69": [0.13, 0.34, 3.2], "O70": [0.8, 11.22, 5.26], "O71": [10.72, 9.32, 2.72], "Si74": [2.62, -0.05, 5.85], "Si79": [3.92, 4.21, 7.2], "Si80": [5.37, 10.16, 1.83], "Si85": [9.23, 3.97, 1.01], "Si86": [7.8, 2.1, 5.78], "Si87": [10.66, 10.71, 1.8], "Si88": [8.07, 6.56, 5.32], "Si89": [9.61, 0.99, 0.66], "Si92": [9.2, 11.34, 5.58], "Si93": [5.19, 6.49, 4.36], "Si94": [6.2, 7.34, 1.66], "Si96": [2.5, 2.33, 0.99], "Si98": [0.2, 0.61, 4.79], "Si99": [1.56, 2.47, 6.53], "Si100": [9.75, 4.31, 6.42], "Si101": [5.51, 3.79, 4.8], "Si102": [5.74, 2.06, 8.14], "Si103": [-0.36, 0.92, 10.93], "Si105": [3.76, 1.66, 3.59], "C108": [7.83, 5.72, 2.85]}}], "notes_on_the_results": {"warnings": ["HSE06 often shares a hole between two O in silica, as at five of our six sites of Al there, where spin resonance finds it on one."]}}